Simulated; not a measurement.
{"material": "amorphous SiO₂/largely crystalline HfO₂ with an oxide layer of Sn, at 10.9×10¹⁴ cations/cm²", "family": "thinner and thicker dipole layers between amorphous silica and largely crystalline hafnia", "design": {"dopant": "Sn", "codopant": null, "share": 50, "cations": 12}, "added_cations_1e14_per_cm2": {"Sn": 10.88}, "method": "Learned potentials made this structure. NEP89 quenched the two films, and PET-MAD relaxed them, and then, with every mass set to 25 u, melted the middle of the stack at 5000 K, held it at 3200 K for 4.5 ps, cooled it to 1400 K in 9 ps and then to 100 K, and relaxed it. r²SCAN at 500 eV (PAW, Γ point, dipole correction) then relaxed it for up to 12 steps, towards 0.12 eV/Å. Atoms tagged 0 stayed where the potentials put them, and those tagged 2 moved as one body. The undoped stacks' and crystalline oxides' values were calculated beforehand in the DFT code, with the same PAW files. A threshold shift is the vacuum step of a blank, which is the same stack with a layer of HfO₂, less this stack's. The blank's layer has as many cations as this one. What HSE06 adds to the blank is taken from a blank with eight. No cell was tested for whether bonds still join the silica to the hafnia.", "check_against_measurements": "At this dose the method failed its check. With La, Al and Y, mean shifts from the blank were 0.37 V off, where predicting no shift gives 0.29, though the three came out in the measured order. From the stack with no layer, which wasn't the check's zero, they were 0.20 V off. The measured values were interpolated or scaled from other doses, and the other elements and quantities are unchecked at this one. No measured shift was compared for Sn.", "limits": "There is no silicon channel, gate metal or fixed charge, and the layer was put at the interface by hand. The potentials have no explicit long-range electrostatics. PET-MAD's energies favour large dipoles more than r²SCAN's do, so it probably exaggerates differences between layers. The slab's free faces can set its gap. The melt's height is fixed by an assumed volume for each oxide, which the added thickness mostly repeats.", "note": "This is one small glass. Its step scatters from glass to glass by 0.6 to 1.2 V, depending on the layer, so only the mean of many is a prediction. A state's shares are as the DFT code divides it among the atoms, and another division would give other shares.", "zero_of_the_shifts": "The blank only adds HfO₂ to HfO₂, which should shift nothing, yet its vacuum step lies 0.41 ± 0.05 V from that of the stack with no layer, for an unknown cause. So the zero of these shifts is unsure by about that much, and those from the blank were mostly more negative than the measured ones.", "threshold_shift_of_all_cells_V": {"mean": 0.073, "standard_error": 0.07, "cells": 122, "mean_from_the_stack_with_no_layer": 0.473}, "r2SCAN": {"vacuum_step_hafnia_less_silica_eV": -1.384, "slab_gap_eV": 2.588, "highest_filled_state_shares": {"O": 0.97, "Si": 0.01, "Hf": 0.01, "Sn": 0.01}, "lowest_empty_state_shares": {"O": 0.6, "Si": 0.02, "Hf": 0.06, "Sn": 0.33}, "threshold_shift_V": -1.163, "largest_force_left_eV_per_angstrom": 0.085, "dopants": {"Sn": {"effective_coordination_number": 5.15, "oxygen_bond_angstrom": 2.039, "share_of_its_oxygens_on_Si": 0.24, "share_of_its_oxygens_on_Hf": 0.67}}, "Si_O_Si_bridges": 42, "oxygens_on_one_Si": 12, "O_O_bonds": 0}, "structure_from_the_learned_potentials": {"cell_angstrom": [10.5, 10.5, 31.0], "elements": "O O Si O O O O Si Si O O Si O O O Si O O Si Si Si O O Si O O O Si O O Si Si O O O O O Si Si O O O Si Si O O Si O O Si O O O O O O O O O Si O Si Si O O O O Si Si O O Si Hf O O O Hf Hf O O O Hf O Hf O Hf Hf O O Hf Hf O O O O Hf O O O O Hf Hf O Hf Hf O O O O O O O O O Hf Hf Hf Hf O O O O O Hf O O Hf O O O O Hf O O O Hf Hf O O O Hf O O O Sn O O O O O O O Sn O O Sn O Sn O O Sn O O O O O O Sn Sn Sn O O O Sn Sn O O Sn Sn O", "tags": "100010111010110001101101111100110011101101010001000101011110010100001000112212121111212222222122211212122112112211121222122111111112122211221221111111111111111111111111111111111111", "positions_angstrom": [[9.684, 3.125, 13.263], [0.514, 7.755, 8.165], [7.578, 5.099, 6.203], [5.448, 2.96, 7.558], [9.864, 0.466, 11.264], [6.96, 9.418, 5.986], [8.614, 9.669, 12.98], [8.59, 3.199, 12.045], [2.537, 0.601, 9.591], [1.35, 4.02, 5.619], [7.998, 0.364, 20.113], [0.034, 3.964, 6.603], [1.204, 1.593, 9.643], [6.389, 7.77, 12.294], [3.249, 5.728, 5.849], [6.077, 6.374, 8.457], [7.47, 6.648, 5.63], [10.012, 6.122, 10.053], [10.139, 1.514, 10.083], [3.808, 7.034, 6.613], [3.927, 3.46, 11.549], [9.401, 2.876, 10.638], [5.039, 7.69, 5.784], [6.134, 1.5, 12.202], [10.083, 8.409, 11.166], [7.832, 9.575, 10.37], [6.086, 1.098, 10.636], [5.398, 7.686, 10.952], [6.71, 7.757, 7.89], [0.316, 5.029, 7.795], [6.467, 10.261, 9.819], [4.872, 6.722, 15.199], [4.504, 6.445, 7.987], [2.979, 3.756, 7.69], [7.619, 4.469, 12.062], [2.679, 0.105, 11.139], [9.296, 6.417, 12.714], [4.164, 3.02, 8.514], [10.266, 6.837, 11.516], [7.701, 1.891, 12.529], [4.05, 3.232, 5.366], [2.05, 6.08, 9.561], [5.555, 2.891, 5.951], [9.051, 9.59, 11.404], [9.461, 0.794, 8.797], [3.743, 1.508, 8.923], [9.966, 0.881, 7.268], [5.38, 9.084, 10.109], [0.534, 10.145, 6.955], [2.902, 4.169, 6.099], [2.411, 9.718, 8.695], [6.08, 6.468, 10.069], [6.595, 4.036, 5.439], [5.218, 2.839, 12.357], [0.008, 2.388, 6.991], [0.888, 0.962, 13.14], [3.424, 6.142, 15.693], [3.312, 4.931, 11.827], [3.833, 7.346, 11.207], [0.559, 6.25, 8.806], [9.084, 4.483, 6.038], [2.385, 0.935, 12.543], [1.488, 8.949, 7.609], [4.385, 3.664, 9.979], [8.576, 0.774, 6.458], [6.12, 1.372, 5.776], [6.996, 5.216, 7.739], [7.029, 0.372, 6.712], [2.646, 6.227, 11.099], [2.605, 8.134, 6.723], [6.599, 0.377, 8.336], [6.583, 7.89, 6.266], [1.806, 2.039, 20.014], [5.537, 5.406, 21.822], [6.508, 5.596, 25.625], [1.589, 0.348, 23.819], [4.44, 3.828, 21.242], [2.7, 9.094, 24.101], [3.642, 2.495, 19.26], [9.366, 3.846, 23.621], [6.052, 7.137, 20.072], [1.423, 6.748, 16.237], [8.586, 3.709, 20.042], [1.862, 5.78, 20.174], [4.066, 2.098, 25.59], [7.081, 10.468, 17.195], [0.114, 0.344, 25.207], [4.119, 0.348, 23.625], [9.315, 2.097, 25.581], [2.703, 2.097, 24.11], [7.95, 5.595, 24.098], [9.313, 5.6, 25.577], [6.51, 9.09, 25.626], [2.893, 9.084, 22.041], [1.257, 2.096, 25.634], [5.365, 0.342, 25.21], [4.117, 3.844, 23.626], [8.628, 7.922, 19.8], [7.644, 8.434, 17.4], [6.836, 3.843, 23.819], [4.504, 7.167, 21.513], [5.364, 7.342, 25.204], [8.203, 9.055, 22.021], [5.364, 3.844, 25.211], [7.952, 2.094, 24.103], [0.289, 5.676, 21.705], [0.564, 7.325, 19.853], [1.587, 3.846, 23.82], [5.089, 0.331, 16.321], [0.899, 9.45, 18.353], [9.364, 7.344, 23.614], [6.836, 0.344, 23.816], [3.807, 5.053, 19.607], [9.949, 7.105, 16.824], [9.677, 0.75, 14.08], [0.112, 3.845, 25.209], [6.859, 9.005, 20.184], [2.7, 5.597, 24.104], [1.256, 5.598, 25.628], [9.368, 0.349, 23.619], [6.498, 1.793, 18.086], [4.114, 7.343, 23.62], [6.509, 2.092, 25.63], [4.17, 0.319, 21.569], [8.243, 2.139, 22.016], [0.241, 1.841, 21.403], [9.356, 0.362, 21.604], [1.133, 3.92, 20.227], [0.192, 9.341, 21.349], [2.808, 0.18, 20.03], [0.068, 10.158, 15.389], [0.111, 7.345, 25.201], [5.87, 9.853, 18.77], [1.583, 7.346, 23.809], [4.066, 9.093, 25.576], [7.95, 9.094, 24.096], [9.905, 3.789, 21.52], [5.404, 9.16, 21.567], [6.834, 7.344, 23.808], [1.258, 9.092, 25.626], [9.684, 7.399, 21.502], [9.316, 9.096, 25.571], [4.065, 5.598, 25.581], [3.031, 2.157, 21.919], [7.407, 6.03, 13.299], [0.806, 5.213, 15.171], [3.176, 7.523, 19.997], [5.532, 5.839, 14.03], [2.078, 5.888, 17.933], [7.561, 7.531, 14.738], [7.638, 0.019, 15.224], [2.748, 2.452, 12.024], [3.464, 9.94, 15.445], [4.337, 3.535, 16.662], [0.659, 1.903, 18.485], [4.398, 1.793, 17.563], [2.212, 8.497, 15.851], [6.776, 9.227, 13.927], [4.92, 8.386, 14.887], [2.992, 5.587, 21.915], [9.597, 8.558, 18.158], [6.006, 3.864, 19.863], [8.283, 5.786, 21.767], [2.598, 0.832, 16.719], [9.096, 0.02, 17.689], [7.874, 5.531, 18.233], [5.615, 6.378, 16.683], [3.991, 5.201, 17.584], [7.137, 2.201, 20.039], [7.745, 6.573, 16.598], [5.79, 0.182, 13.046], [1.325, 6.631, 11.967], [9.959, 2.15, 15.703], [0.512, 0.658, 17.033], [9.836, 4.008, 15.03], [3.283, 0.305, 13.717], [5.523, 1.802, 21.245], [7.188, 5.453, 20.092], [1.812, 8.974, 20.186], [8.154, 5.068, 15.163]]}, "structure_after_r2SCAN": {"cell_angstrom": [10.5, 10.5, 31.0], "elements": "O O Si O O O O Si Si O O Si O O O Si O O Si Si Si O O Si O O O Si O O Si Si O O O O O Si Si O O O Si Si O O Si O O Si O O O O O O O O O Si O Si Si O O O O Si Si O O Si Hf O O O Hf Hf O O O Hf O Hf O Hf Hf O O Hf Hf O O O O Hf O O O O Hf Hf O Hf Hf O O O O O O O O O Hf Hf Hf Hf O O O O O Hf O O Hf O O O O Hf O O O Hf Hf O O O Hf O O O Sn O O O O O O O Sn O O Sn O Sn O O Sn O O O O O O Sn Sn Sn O O O Sn Sn O O Sn Sn O", "tags": "100010111010110001101101111100110011101101010001000101011110010100001000112212121111212222222122211212122112112211121222122111111112122211221221111111111111111111111111111111111111", "positions_angstrom": [[9.836, 3.365, 13.053], [0.514, 7.755, 8.165], [7.578, 5.099, 6.203], [5.448, 2.96, 7.558], [9.895, 0.599, 11.258], [6.96, 9.418, 5.986], [8.742, 9.734, 12.911], [8.682, 3.376, 11.899], [2.54, 0.608, 9.563], [1.35, 4.02, 5.619], [8.213, 0.752, 19.844], [0.034, 3.964, 6.603], [1.225, 1.619, 9.579], [6.487, 7.896, 12.21], [3.249, 5.728, 5.849], [6.077, 6.374, 8.457], [7.47, 6.648, 5.63], [10.041, 6.158, 10.071], [10.167, 1.59, 10.021], [3.808, 7.034, 6.613], [4.024, 3.567, 11.495], [9.438, 2.978, 10.483], [5.039, 7.69, 5.784], [6.247, 1.667, 12.154], [10.19, 8.522, 11.046], [7.884, 9.649, 10.355], [6.187, 1.224, 10.601], [5.447, 7.768, 10.918], [6.71, 7.757, 7.89], [0.316, 5.029, 7.795], [6.511, 10.34, 9.833], [5.052, 6.915, 15.052], [4.504, 6.445, 7.987], [2.979, 3.756, 7.69], [7.72, 4.65, 11.901], [2.695, 0.129, 11.102], [9.405, 6.59, 12.688], [4.164, 3.02, 8.514], [10.358, 6.962, 11.468], [7.812, 2.082, 12.467], [4.05, 3.232, 5.366], [2.069, 6.106, 9.533], [5.555, 2.891, 5.951], [9.141, 9.679, 11.335], [9.461, 0.794, 8.797], [3.743, 1.508, 8.923], [9.966, 0.881, 7.268], [5.413, 9.182, 10.112], [0.534, 10.145, 6.955], [2.902, 4.169, 6.099], [2.411, 9.718, 8.695], [6.097, 6.516, 10.064], [6.595, 4.036, 5.439], [5.32, 2.993, 12.322], [0.008, 2.388, 6.991], [1.001, 1.137, 13.044], [3.598, 6.356, 15.52], [3.381, 5.021, 11.775], [3.881, 7.431, 11.161], [0.559, 6.25, 8.806], [9.084, 4.483, 6.038], [2.482, 1.042, 12.453], [1.488, 8.949, 7.609], [4.468, 3.724, 9.927], [8.576, 0.774, 6.458], [6.12, 1.372, 5.776], [6.996, 5.216, 7.739], [7.029, 0.372, 6.712], [2.705, 6.308, 11.046], [2.605, 8.134, 6.723], [6.599, 0.377, 8.336], [6.583, 7.89, 6.266], [2.025, 2.424, 19.745], [5.799, 5.792, 21.529], [6.76, 5.992, 25.341], [1.841, 0.744, 23.535], [4.681, 4.192, 20.997], [2.952, 9.49, 23.817], [3.862, 2.88, 18.974], [9.618, 4.242, 23.337], [6.281, 7.528, 19.808], [1.594, 6.958, 16.026], [8.817, 4.072, 19.782], [2.08, 6.148, 19.92], [4.318, 2.494, 25.306], [7.286, 10.806, 16.998], [0.366, 0.74, 24.922], [4.371, 0.744, 23.341], [9.566, 2.493, 25.297], [2.955, 2.493, 23.826], [8.202, 5.991, 23.814], [9.565, 5.996, 25.293], [6.762, 9.486, 25.342], [3.143, 9.466, 21.746], [1.509, 2.492, 25.349], [5.617, 0.738, 24.926], [4.368, 4.24, 23.342], [8.876, 8.305, 19.546], [7.824, 8.753, 17.191], [7.087, 4.239, 23.534], [4.727, 7.566, 21.233], [5.615, 7.738, 24.92], [8.444, 9.449, 21.74], [5.616, 4.24, 24.927], [8.204, 2.49, 23.819], [0.53, 6.057, 21.441], [0.809, 7.703, 19.597], [1.838, 4.242, 23.536], [5.293, 0.576, 16.111], [1.103, 9.799, 18.099], [9.616, 7.74, 23.33], [7.088, 0.74, 23.532], [4.039, 5.42, 19.379], [10.141, 7.403, 16.606], [9.773, 0.915, 13.933], [0.363, 4.241, 24.925], [7.098, 9.38, 19.94], [2.952, 5.993, 23.82], [1.508, 5.994, 25.343], [9.62, 0.745, 23.335], [6.72, 2.157, 17.814], [4.366, 7.739, 23.336], [6.761, 2.488, 25.346], [4.415, 0.704, 21.284], [8.483, 2.524, 21.735], [0.48, 2.216, 21.136], [9.593, 0.746, 21.322], [1.345, 4.291, 19.958], [0.435, 9.734, 21.07], [3.036, 0.564, 19.748], [0.196, 10.365, 15.253], [0.363, 7.741, 24.917], [6.046, 10.258, 18.576], [1.835, 7.742, 23.525], [4.318, 9.489, 25.292], [8.202, 9.49, 23.812], [10.137, 4.166, 21.246], [5.647, 9.55, 21.312], [7.086, 7.74, 23.524], [1.51, 9.488, 25.342], [9.934, 7.781, 21.232], [9.567, 9.492, 25.287], [4.316, 5.994, 25.297], [3.273, 2.547, 21.632], [7.515, 6.18, 13.179], [0.983, 5.409, 14.97], [3.412, 7.902, 19.706], [5.665, 5.984, 13.897], [2.246, 6.106, 17.72], [7.685, 7.705, 14.605], [7.808, 0.259, 15.034], [2.864, 2.526, 11.888], [3.657, 10.141, 15.322], [4.518, 3.779, 16.391], [0.879, 2.266, 18.215], [4.605, 2.06, 17.325], [2.39, 8.713, 15.688], [6.907, 9.389, 13.821], [5.098, 8.575, 14.754], [3.248, 5.982, 21.646], [9.807, 8.904, 17.878], [6.225, 4.232, 19.576], [8.53, 6.173, 21.505], [2.804, 1.088, 16.52], [9.297, 0.36, 17.491], [8.181, 5.886, 18.08], [5.805, 6.583, 16.529], [4.176, 5.409, 17.372], [7.373, 2.588, 19.759], [7.946, 6.85, 16.436], [5.913, 0.345, 12.988], [1.406, 6.749, 11.924], [10.101, 2.38, 15.497], [0.713, 0.976, 16.808], [9.999, 4.231, 14.818], [3.428, 0.463, 13.599], [5.762, 2.194, 20.974], [7.377, 5.827, 19.885], [2.049, 9.353, 19.906], [8.317, 5.265, 15.035]]}, "run_times": ["melt and quench of 2 cells with the learned potential PET-MAD, 64 runs (180 atoms): 2,368 to 6,278 s each on 4 vCPUs (AMD EPYC, Intel Xeon).", "r²SCAN relaxation, 126 runs (180 atoms): 95 to 953 s each on 16 vCPUs (AMD EPYC, Intel Xeon).", "HSE06 single point, 4 runs (180 atoms): 495 to 912 s each on 16 vCPUs (AMD EPYC, Intel Xeon)."]}